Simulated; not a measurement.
{"formula": "CeCo3B2", "space_group": "P6/mmm", "property": "formation and cohesive energy", "units": {"formation energy": "eV per atom", "cohesive energy": "eV per atom"}, "notes": ["The measured volume is a single paper's, mostly at room temperature, and other papers' can differ from it by 1 or 2%.", "These energies are for 0 K, without zero-point motion, and without spin–orbit coupling unless their method names it.", "The starting structure is a measured one from the Crystallography Open Database, with 6 atoms in the primitive cell.", "Each ground state has the lowest of a few collinear magnetic orders, which needn't be the real crystal's.", "A method without structure_from relaxed the crystal itself. Its time sums all of its runs on this crystal, with any search of magnetic orders. A method with structure_from starts from that ground state, whose runs its time leaves out, and so does one with relaxed_again_from, which then relaxes the crystal by its own method. Runs on elements and free atoms, which many crystals share, are mostly left out too. Machines differ, so like runs' times can differ severalfold. K-points are counted before symmetry."], "calculated": {"the local density approximation": [{"method": "LDA", "program": "our DFT code", "notes": ["Its PAW files were made for PBE, and in tests two programs' LDA formation energies typically differed by 0.01 eV per atom, and by 0.02 in oxides."], "values": {"formation energy": -0.567}, "volume_above_measured_percent": -7.4, "magnetic_order": "none", "vCPU_hours": 0.43, "longest_run": "Our DFT code, LDA single point (12 atoms, 288 k-points, spin-polarised, light settings): 66 s on 4 vCPUs (Intel Xeon)"}], "GGAs": [{"method": "AM05", "program": "VASP 6.6.1", "values": {"formation energy": -0.546}, "volume_above_measured_percent": -5.4, "magnetic_order": "none"}, {"method": "BLYP", "program": "our DFT code", "values": {"formation energy": -0.415}, "volume_above_measured_percent": 3.0, "magnetic_order": "none", "vCPU_hours": 0.57, "longest_run": "Our DFT code, BLYP single point (12 atoms, 294 k-points, spin-polarised, light settings): 2.6 min on 4 vCPUs (Intel Xeon)"}, {"method": "PBE", "program": "our DFT code", "values": {"formation energy": -0.49}, "volume_above_measured_percent": -1.6, "magnetic_order": "none", "vCPU_hours": 0.45, "longest_run": "Our DFT code, PBE single point (12 atoms, 288 k-points, spin-polarised, light settings): 67 s on 4 vCPUs (Intel Xeon)"}, {"method": "PBEsol", "program": "our DFT code", "values": {"formation energy": -0.541}, "volume_above_measured_percent": -5.0, "magnetic_order": "none", "vCPU_hours": 0.6, "longest_run": "Our DFT code, PBEsol single point (12 atoms, 294 k-points, spin-polarised, light settings): 2.0 min on 4 vCPUs (Intel Xeon)"}, {"method": "revPBE", "program": "our DFT code", "values": {"formation energy": -0.471}, "volume_above_measured_percent": -0.1, "magnetic_order": "none", "vCPU_hours": 0.56, "longest_run": "Our DFT code, revPBE single point (12 atoms, 288 k-points, spin-polarised, light settings): 1.8 min on 4 vCPUs (Intel Xeon)"}, {"method": "RPBE", "program": "our DFT code", "values": {"formation energy": -0.462}, "volume_above_measured_percent": 0.4, "magnetic_order": "none", "vCPU_hours": 0.58, "longest_run": "Our DFT code, RPBE single point (12 atoms, 294 k-points, spin-polarised, light settings): 2.0 min on 4 vCPUs (Intel Xeon)"}], "GGAs with dispersion forces": [{"method": "BEEF-vdW", "program": "VASP 6.6.1", "values": {"formation energy": -0.437}, "volume_above_measured_percent": -0.3, "magnetic_order": "none"}, {"method": "optB86b-vdW", "program": "VASP 6.6.1", "values": {"formation energy": -0.51}, "volume_above_measured_percent": -2.9, "magnetic_order": "none"}, {"method": "optB88-vdW", "program": "VASP 6.6.1", "values": {"formation energy": -0.485}, "volume_above_measured_percent": -1.2, "magnetic_order": "none"}, {"method": "PBE+D3", "program": "our DFT code", "values": {"formation energy": -0.526}, "volume_above_measured_percent": -4.4, "magnetic_order": "none", "vCPU_hours": 0.6, "longest_run": "Our DFT code, PBE+D3 single point (12 atoms, 294 k-points, spin-polarised, light settings): 1.9 min on 4 vCPUs (Intel Xeon)"}, {"method": "rev-vdW-DF2", "program": "VASP 6.6.1", "values": {"formation energy": -0.509}, "volume_above_measured_percent": -2.9, "magnetic_order": "none"}, {"method": "revPBE+D3", "program": "our DFT code", "values": {"formation energy": -0.538}, "volume_above_measured_percent": -5.3, "magnetic_order": "none", "vCPU_hours": 0.54, "longest_run": "Our DFT code, revPBE+D3 single point (12 atoms, 288 k-points, spin-polarised, light settings): 2.7 min on 4 vCPUs (Intel Xeon)"}, {"method": "rVV10", "program": "VASP 6.6.1", "values": {"formation energy": -0.446}, "volume_above_measured_percent": 0.4, "magnetic_order": "none"}, {"method": "vdW-DF-cx", "program": "VASP 6.6.1", "values": {"formation energy": -0.531}, "volume_above_measured_percent": -3.8, "magnetic_order": "none"}, {"method": "vdW-DF2", "program": "VASP 6.6.1", "values": {"formation energy": -0.372}, "volume_above_measured_percent": 5.5, "magnetic_order": "ferromagnetic"}, {"method": "vdW-DF3-opt2", "program": "VASP 6.6.1", "values": {"formation energy": -0.513}, "volume_above_measured_percent": -3.3, "magnetic_order": "none"}], "meta-GGAs": [{"method": "LAK", "program": "VASP 6.6.1", "values": {"formation energy": -0.194}, "volume_above_measured_percent": 3.9, "magnetic_order": "ferrimagnetic"}, {"method": "MS2", "program": "VASP 6.6.1", "notes": ["In our tests on magnetic metals, MS2's runs in VASP on one structure settled in states up to 0.17 eV per atom apart."], "values": {"formation energy": -0.373}, "volume_above_measured_percent": -3.1, "magnetic_order": "ferrimagnetic", "notes_on_the_results": {"notes": ["Its formation energy is from fcc Ce (space group Fm-3m), ferromagnetic fcc Co (space group Fm-3m, not its usual form) and α-rhombohedral B (space group R-3m)."]}}, {"method": "revTPSS", "program": "VASP 6.6.1", "notes": ["In our tests this functional took one or more elements, which it isn't run on, to energies that seem too low by over 0.1 eV per atom. A compound could do the same."], "values": {"formation energy": -0.518}, "volume_above_measured_percent": -4.8, "magnetic_order": "none"}, {"method": "r²SCAN", "program": "our DFT code", "values": {"formation energy": -0.392, "cohesive energy": 5.48}, "volume_above_measured_percent": -2.3, "magnetic_order": "ferrimagnetic", "vCPU_hours": 3.7, "longest_run": "Our DFT code, r²SCAN single point (12 atoms, 288 k-points, spin-polarised, light settings): 2.5 min on 4 vCPUs (Intel Xeon)", "notes_on_the_results": {"notes": ["Its formation energy is from fcc Ce (space group Fm-3m), ferromagnetic fcc Co (space group Fm-3m, lower in r²SCAN than its usual form) and α-rhombohedral B (space group R-3m)."]}}, {"method": "r²SCAN+D3", "program": "our DFT code", "values": {"formation energy": -0.409}, "volume_above_measured_percent": -3.6, "magnetic_order": "ferrimagnetic", "vCPU_hours": 2.8, "longest_run": "Our DFT code, r²SCAN+D3 single point (12 atoms, 288 k-points, spin-polarised, light settings): 1.7 min on 4 vCPUs (AMD EPYC)"}, {"method": "r²SCAN+D4", "program": "our DFT code", "values": {"formation energy": -0.414}, "volume_above_measured_percent": -3.2, "magnetic_order": "ferrimagnetic", "vCPU_hours": 4.0, "longest_run": "Our DFT code, r²SCAN+D4 single point (12 atoms, 850 k-points, spin-polarised): 3.3 min on 16 vCPUs (Intel Xeon)"}, {"method": "r²SCAN+rVV10", "program": "our DFT code", "values": {"formation energy": -0.402, "cohesive energy": 5.72}, "volume_above_measured_percent": -3.1, "magnetic_order": "ferrimagnetic", "vCPU_hours": 6.3, "longest_run": "Our DFT code, r²SCAN+rVV10 relaxation (12 atoms, 270 k-points, spin-polarised, 8 steps): 5.6 min on 16 vCPUs (Intel Xeon)", "notes_on_the_results": {"notes": ["Its formation energy is from fcc Ce (space group Fm-3m), ferromagnetic fcc Co (space group Fm-3m, lower in r²SCAN+rVV10 than its usual form) and α-rhombohedral B (space group R-3m)."]}}], "hybrid functionals": [{"method": "B3LYP", "program": "our DFT code", "notes": ["Elemental Ce has several states of the f electrons in B3LYP, and we haven't checked that the lowest is found. So a formation energy is less sure than usual."], "values": {"formation energy": -0.219}, "volume_above_measured_percent": 4.0, "magnetic_order": "ferrimagnetic", "vCPU_hours": 19, "longest_run": "Our DFT code, B3LYP relaxation (6 atoms, 225 k-points, spin-polarised, 7 steps): 29 min on 16 vCPUs (Intel Xeon)", "notes_on_the_results": {"notes": ["Its formation energy is from double hcp Ce (space group P6_3/mmc, ferromagnetic in the lowest state that our search found in B3LYP; B3LYP puts this form 18 meV per atom lower than fcc Ce), ferromagnetic fcc Co (space group Fm-3m; B3LYP puts this form 191 meV per atom lower than hcp Co) and α-rhombohedral B (space group R-3m)."]}}, {"method": "HSE06", "program": "our DFT code", "notes": ["Elemental Ce has several states of the f electrons in HSE06, and we haven't checked that the lowest is found. So a formation energy is less sure than usual."], "values": {"formation energy": -0.25}, "volume_above_measured_percent": 3.8, "magnetic_order": "ferrimagnetic", "vCPU_hours": 17, "longest_run": "Our DFT code, HSE06 relaxation (6 atoms, 225 k-points, spin-polarised, 8 steps): 42 min on 16 vCPUs (AMD EPYC)", "notes_on_the_results": {"notes": ["Its formation energy is from distorted fcc Ce (space group I4/mmm, ferromagnetic in the lowest state that our search found in HSE06), ferromagnetic fcc Co (space group Fm-3m; HSE06 puts this form 146 meV per atom lower than hcp Co) and α-rhombohedral B (space group R-3m)."]}}, {"method": "HSE06+D3", "program": "our DFT code", "notes": ["Elemental Ce has several states of the f electrons in HSE06+D3, and we haven't checked that the lowest is found. So a formation energy is less sure than usual."], "values": {"formation energy": -0.336}, "volume_above_measured_percent": -3.4, "magnetic_order": "ferrimagnetic", "vCPU_hours": 17, "longest_run": "Our DFT code, HSE06+D3 relaxation (6 atoms, 225 k-points, spin-polarised, 5 steps): 16 min on 16 vCPUs (Intel Xeon)", "notes_on_the_results": {"notes": ["Its formation energy is from distorted fcc Ce (space group I4/mmm, ferromagnetic in the lowest state that our search found in HSE06+D3), ferromagnetic fcc Co (space group Fm-3m; HSE06+D3 puts this form 180 meV per atom lower than hcp Co) and α-rhombohedral B (space group R-3m)."]}}, {"method": "HSEsol", "program": "our DFT code", "notes": ["Elemental Ce has several states of the f electrons in HSEsol, and we haven't checked that the lowest is found. So a formation energy is less sure than usual."], "values": {"formation energy": -0.306}, "volume_above_measured_percent": -2.6, "magnetic_order": "ferrimagnetic", "vCPU_hours": 11, "longest_run": "Our DFT code, HSEsol relaxation (6 atoms, 225 k-points, spin-polarised, 5 steps): 6.0 min on 16 vCPUs (AMD EPYC)", "notes_on_the_results": {"notes": ["Its formation energy is from fcc Ce (space group Fm-3m, ferromagnetic in the lowest state that our search found in HSEsol), ferromagnetic fcc Co (space group Fm-3m; HSEsol puts this form 172 meV per atom lower than hcp Co) and α-rhombohedral B (space group R-3m)."]}}, {"method": "PBE0", "program": "our DFT code", "notes": ["Elemental Ce has several states of the f electrons in PBE0, and we haven't checked that the lowest is found. So a formation energy is less sure than usual."], "values": {"formation energy": -0.26}, "volume_above_measured_percent": 3.2, "magnetic_order": "ferrimagnetic", "vCPU_hours": 23, "longest_run": "Our DFT code, PBE0 relaxation (6 atoms, 225 k-points, spin-polarised, 7 steps): 42 min on 16 vCPUs (Intel Xeon)", "notes_on_the_results": {"notes": ["Its formation energy is from double hcp Ce (space group P6_3/mmc, ferromagnetic in the lowest state that our search found in PBE0; PBE0 puts this form 16 meV per atom lower than fcc Ce), ferromagnetic fcc Co (space group Fm-3m; PBE0 puts this form 130 meV per atom lower than hcp Co) and α-rhombohedral B (space group R-3m)."]}}, {"method": "r²SCAN0", "program": "our DFT code", "notes": ["Elemental Ce has several states of the f electrons in r²SCAN0, and we haven't checked that the lowest is found. So a formation energy is less sure than usual."], "values": {"formation energy": -0.264}, "volume_above_measured_percent": 7.0, "magnetic_order": "ferrimagnetic", "vCPU_hours": 23, "longest_run": "Our DFT code, r²SCAN0 relaxation (6 atoms, 225 k-points, spin-polarised, 7 steps): 46 min on 16 vCPUs (Intel Xeon)", "notes_on_the_results": {"notes": ["Its formation energy is from distorted fcc Ce (space group I4/mmm, ferromagnetic in the lowest state that our search found in r²SCAN0), hcp Co (space group P6_3/mmc, antiferromagnetic in the lowest state that our search found in r²SCAN0, unlike the real metal) and α-rhombohedral B (space group R-3m)."]}}, {"method": "r²SCANh", "program": "our DFT code", "notes": ["Elemental Ce has several states of the f electrons in r²SCANh, and we haven't checked that the lowest is found. So a formation energy is less sure than usual."], "values": {"formation energy": -0.313}, "volume_above_measured_percent": -1.2, "magnetic_order": "ferrimagnetic", "vCPU_hours": 9.0, "longest_run": "Our DFT code, r²SCANh relaxation (6 atoms, 225 k-points, spin-polarised, 5 steps): 6.0 min on 16 vCPUs (AMD EPYC)", "notes_on_the_results": {"notes": ["Its formation energy is from double hcp Ce (space group P6_3/mmc, ferrimagnetic in the lowest state that our search found in r²SCANh; r²SCANh puts this form 228 meV per atom lower than fcc Ce), ferromagnetic fcc Co (space group Fm-3m; r²SCANh puts this form 136 meV per atom lower than hcp Co) and α-rhombohedral B (space group R-3m)."]}}]}, "without_a_value": [{"methods": ["r²SCAN in VASP"], "why": "It gave no result. The electrons settled in another state when the bands were calculated."}, {"methods": ["PBE+U in our DFT code"], "why": "Our set-up doesn't run it: PBE+U's Hubbard U and elements' energies were fitted to oxides, and don't hold in an alloy."}, {"methods": ["SCAN in VASP"], "why": "Our set-up doesn't run it."}, {"methods": ["OFR2 in VASP"], "why": "Our set-up doesn't run it."}]}